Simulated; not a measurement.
{"formula": "Hf2RuCu", "space_group": "P4/mmm", "property": "relaxed structure and formation energy", "method": {"name": "r²SCAN", "program": "dft", "known_error": "On alloys and other crystals with few anions or none in our tests, it missed measured formation enthalpies by 0.05 eV per atom and volumes by 1.5% on average. Its competing phases and elements may have used any of our builds. Put on one zero, their energies agreed within 0.13 meV per atom in nine of ten, but about one magnetic run in fifty ended in another state."}, "notes": ["A learned potential took the relaxation's first steps, and DFT finished it. No distortion of lower symmetry was looked for, except any that an order of spins or orbitals brings, so the crystal may be unstable against one.", "The values with spin–orbit coupling rest on a further run, with no atom moved. All the others leave it out.", "The hull is built from a list of measured and predicted phases of these elements, in the same method. Most of those were relaxed by a learned potential and then loosely by DFT, which in a few left the potential's cell as it was.", "In our tests the cohesive energies of 22 transition metals missed by 0.4 eV per atom on average, and a compound carries its elements' errors in proportion.", "The states at the Fermi level are averaged over about 0.1 eV.", "The formation energy is relative to hcp Hf, hcp Ru and fcc Cu."], "values": {"formation_energy_eV_per_atom": -0.463, "energy_above_hull_meV_per_atom": 58, "cohesive_energy_eV_per_atom": 6.19, "band_gap_eV": 0.0, "states_at_fermi_level_per_eV_per_atom": 0.66, "unenhanced_sommerfeld_coefficient_mJ_per_K2_per_mol_of_atoms": 1.55, "density_g_per_cm3": 12.87, "volume_Å3_per_atom": 16.82, "magnetic_order": "none", "formation_energy_with_spin_orbit_eV_per_atom": -0.47, "band_gap_with_spin_orbit_eV": 0.0, "states_at_fermi_level_with_spin_orbit_per_eV_per_atom": 0.66, "dimensions_of_bonding": 3, "is_polar": false, "nearest_neighbours_Å": {"Hf–Ru": 2.79, "Hf–Cu": 2.8}, "neighbours": {"Hf": "4 Ru at 2.79 Å, 4 Cu at 2.80 Å and 6 Hf (4 at 3.21, 1 at 3.26 and 1 at 3.27 Å)", "Ru": "8 Hf at 2.79 Å, 4 Ru at 3.21 Å and 2 Cu at 3.26 Å", "Cu": "8 Hf at 2.80 Å, 4 Cu at 3.21 Å and 2 Ru at 3.26 Å"}, "lowest_mixture_of_other_formulas": [{"formula": "HfRu", "space_group": "Pm-3m", "share_of_atoms": 0.5, "formation_energy_eV_per_atom": -0.864, "structure_is_from": "the Materials Project"}, {"formula": "Hf7Cu10", "space_group": "Cmce", "share_of_atoms": 0.327, "formation_energy_eV_per_atom": -0.19, "structure_is_from": "the Materials Project"}, {"formula": "Hf2Cu", "space_group": "I4/mmm", "share_of_atoms": 0.173, "formation_energy_eV_per_atom": -0.153, "structure_is_from": "the Materials Project"}], "energy_above_that_mixture_meV_per_atom": 58}, "structure": {"cell": {"a": 3.211, "c": 6.525}, "sites": [["Hf", "2g", 0, 0, 0.2496], ["Ru", "1c", 0.5, 0.5, 0], ["Cu", "1d", 0.5, 0.5, 0.5]], "relaxed_in": "r²SCAN", "before_relaxation": {"source": "a calculated one from the Alexandria database", "space_group": "P4/mmm", "cell": {"a": 3.218, "c": 6.608}, "sites": [["Hf", "2g", 0, 0, 0.2486], ["Ru", "1c", 0.5, 0.5, 0], ["Cu", "1d", 0.5, 0.5, 0.5]]}}, "notes_on_the_results": {"notes": ["Another structure of this formula, one built by analogy in space group Fm-3m, lies 35 meV per atom above the crystal.", "No lower state came from starting with parallel or opposed spins."]}, "run_times": {"relaxation_and_ground_state": ["The learned potential PET-MAD, first guess at the structure, which DFT may not use (4 atoms): 11 s on 4 vCPUs (AMD EPYC).", "r²SCAN single point, 11 runs: from 5 s (4 atoms, 128 k-points, spin-polarised) to 19 s (8 atoms, 256 k-points, spin-polarised, light settings) on 4 vCPUs (Intel Xeon), summing to 2.1 min.", "r²SCAN relaxation (4 atoms, 512 k-points, 5 steps): 12 s on 4 vCPUs (Intel Xeon).", "r²SCAN relaxation (4 atoms, 3,150 k-points, 5 steps): 21 s on 16 vCPUs (Intel Xeon).", "r²SCAN single point with band energies (4 atoms, 648 k-points, bands at 277 k-points): 11 s on 4 vCPUs (Intel Xeon).", "r²SCAN single point with density of states (4 atoms, 1,944 k-points): 17 s on 4 vCPUs (Intel Xeon).", "r²SCAN+SOC single point with density of states (4 atoms, 1,944 k-points): 28 s on 16 vCPUs (Intel Xeon).", "Together these used 25 vCPU-minutes."]}}